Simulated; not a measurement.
{"formula": "Na4Sc3US8", "space_group": "R-3m", "property": "plasma frequency and Fermi velocity", "method": {"name": "r²SCAN", "program": "The DFT code and BoltzTraP2 26.3.1", "known_error": "In our tests on 28 metals, its plasma frequencies missed the measured ones by 13% in the median and were mostly too high, most of all in the magnets Fe and FeSn, at 1.7 and 2.6 times the measured."}, "notes": ["BoltzTraP2 interpolated the bands from 189 irreducible k-points. The sums over the Fermi surface are at 300 K, without spin–orbit coupling. The plasma frequency is Drude's, unscreened. All electrons are taken to have one mean free path λ, which isn't calculated. Correlations that make electrons heavier are left out.", "In reality an actinide's 5f bands are much changed by spin–orbit coupling and by correlation, which are left out, so these figures are only a rough guide wherever those bands reach the Fermi level.", "These are the figures of the magnetic order that is given, and can change much with that order.", "The remaining notes are on the crystal's structure and ground state.", "A partly filled 5f shell has several states in r²SCAN, and a calculation can end in one that is up to 0.1 eV per atom above the lowest, with another gap and another ranking of the magnetic orders.", "The ground state's moments on uranium are the spins alone, without the orbital moments that spin–orbit coupling brings. The real moments on uranium, and their order, may be quite different, or they may vanish.", "r²SCAN puts the filled 5f levels of uranium too high and the empty ones too low, which can close a gap, and then makes its magnetic order unreliable.", "r²SCAN can give a metal moments that are too large, or that the real one lacks, and can choose the wrong order."], "caution": "Some of these results are doubtful; see the notes after them.", "values": {"plasma_frequency_eV": 0.59, "rms_fermi_velocity_1e5_m_per_s": 1.93, "resistivity_times_mean_free_path_1e-16_ohm_m2": 284, "lowest_plasma_frequency_eV": 0.37, "highest_plasma_frequency_eV": 0.67, "resistivity_times_mean_free_path_along_best_axis_1e-16_ohm_m2": 221, "resistivity_times_mean_free_path_along_worst_axis_1e-16_ohm_m2": 672, "spin_polarisation_of_current_percent": 99}, "structure": {"cell": {"a": 7.676, "c": 19.786}, "sites": [["Na", "3a", 0, 0, 0], ["Na", "9e", 0.5, 0, 0], ["Sc", "9d", 0.5, 0, 0.5], ["U", "3b", 0, 0, 0.5], ["S", "6c", 0, 0, 0.2387], ["S", "18h", 0.1597, 0.8403, 0.0922]], "relaxed_in": "r²SCAN", "starting_structure": "a calculated one from the Alexandria database"}, "ground_state": {"method": "r²SCAN", "program": "dft", "energy_above_hull_meV_per_atom": 19, "magnetic_order": "ferromagnetic", "kind_of_order_is_decided_in_this_method": false}, "notes_on_the_results": {"notes": ["The plasma frequency is 0.67 eV in the ab plane and 0.37 along c, with a root mean square of 0.59.", "The resistivity times λ is 221 × 10⁻¹⁶ Ω m² in the ab plane and 672 along c, with a harmonic mean of 284.", "The mean plasma frequency is 0.59 eV for the majority spin and 0.05 eV for the minority spin, which add in squares. In these sums the two spins have 0.07 and 0.00 states per eV and atom. With one relaxation time, the current's spin polarisation is 99%, in favour of the majority spin.", "In this method it has few carriers, whose number rests on a slight overlap of the bands, so these figures are only rough.", "The remaining notes are on the crystal's structure and ground state.", "The magnetic order is undecided, since the lowest states are too close to rank with confidence.", "The ground state's bands, in r²SCAN, touch or overlap only slightly, and that functional can close a real gap."]}, "run_times": {"this_property": ["r²SCAN single point with band energies, 5 runs (16 atoms, 784 k-points, spin-polarised): from 50 s (bands at 85 k-points) to 83 s (bands at 320 k-points) on 16 vCPUs (Intel Xeon), summing to 5.9 min.", "BoltzTraP2, band interpolation and Boltzmann transport, 3 runs (16 atoms, 8 bands): from 2 s (32 irreducible k-points) to 3 s (85 irreducible k-points) on 4 vCPUs (Intel Xeon), summing to 7 s.", "Together these used 94 vCPU-minutes."]}}